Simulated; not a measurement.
{"formula": "TeF6", "space_group": "Pnma", "property": "relaxed structure and formation energy", "method": {"name": "r²SCAN+rVV10", "program": "our DFT code", "known_error": "On crystals of molecules or chains in our tests, it missed measured formation enthalpies by 0.07 eV per atom and volumes by 3% on average; but in 131 F-rich crystals, r²SCAN+rVV10, mostly without a U, made every volume smaller than the measured one, by 6% on average."}, "notes": ["A learned potential took the relaxation's first steps, and DFT finished it. No distortion of lower symmetry was looked for, except any that an order of spins or orbitals brings, so the crystal may be unstable against one.", "The values with spin–orbit coupling rest on a further run, with no atom moved. All the others leave it out. In our tests on six compounds, our DFT code and VASP differed by 0.01 eV per atom on average in the coupling's effect on the formation energy.", "The hull is built from a list of measured and predicted phases of these elements, in the same method. Most of those were relaxed by a learned potential and then loosely by DFT, which in a few left the potential's cell as it was.", "The cohesive energy is relative to free atoms, and not to free molecules.", "A label such as F1 counts that element's sites, in the structure's order.", "The formation energy is relative to trigonal Te and F₂ molecules.", "In a crystal of molecules, the gap in r²SCAN+rVV10 was typically 35 to 45% narrower than by G₀W₀ in our tests."], "values": {"formation_energy_eV_per_atom": -2.224, "energy_above_hull_meV_per_atom": 0, "cohesive_energy_eV_per_atom": 3.34, "band_gap_eV": 5.6, "gap_is_direct": true, "least_direct_gap_eV": 5.6, "density_g_per_cm3": 4.17, "volume_Å3_per_atom": 13.74, "magnetic_order": "none", "formation_energy_with_spin_orbit_eV_per_atom": -2.213, "band_gap_with_spin_orbit_eV": 5.6, "least_direct_gap_with_spin_orbit_eV": 5.6, "dimensions_of_bonding": 0, "is_polar": false, "nearest_neighbours_Å": {"Te–F": 1.83}, "neighbours": {"Te": "6 F (2 at 1.83 and 4 at 1.84 Å) [TeF₆ octahedron]", "F1": "1 Te at 1.84 Å", "F2": "1 Te at 1.84 Å", "F3": "1 Te at 1.84 Å", "F4": "1 Te at 1.83 Å"}, "lowest_mixture_of_other_formulas": [{"formula": "TeF4", "space_group": "P2_12_12_1", "share_of_atoms": 0.714, "formation_energy_eV_per_atom": -2.272, "structure_is_from": "the Materials Project"}, {"formula": "F2", "space_group": "Cmce", "share_of_atoms": 0.286, "formation_energy_eV_per_atom": -0.092, "structure_is_from": "the Materials Project"}], "energy_above_that_mixture_meV_per_atom": -575}, "measured": ["Measured on TeF6 (phase not stated): density 4 g/cm³ (82 K).", "Measured on TeF6 (phase not stated): density 4.006 g/cm³ (82 K, solidified gas)."], "structure": {"cell": {"a": 9.298, "b": 8.451, "c": 4.897}, "sites": [["Te", "4c", 0.1268, 0.25, 0.0902], ["F", "4c", 0.0084, 0.25, 0.7903], ["F", "4c", 0.2445, 0.25, 0.3916], ["F", "8d", 0.0152, 0.0964, 0.2496], ["F", "8d", 0.239, 0.0967, 0.9325]], "relaxed_in": "r²SCAN+rVV10", "before_relaxation": {"source": "a calculated one from the Materials Project", "space_group": "Pnma", "cell": {"a": 9.467, "b": 8.576, "c": 4.978}, "sites": [["Te", "4c", 0.1274, 0.25, 0.093], ["F", "4c", 0.0106, 0.25, 0.7985], ["F", "4c", 0.2434, 0.25, 0.3891], ["F", "8d", 0.0181, 0.0985, 0.2501], ["F", "8d", 0.2374, 0.099, 0.9368]]}}, "notes_on_the_results": {"notes": ["The strongest bonds, judged by their lengths, form separate TeF₆ groups, and the shortest contact between those is F–F at 2.91 Å.", "Another structure of this formula, one from the Materials Project in space group R-3, is level with the crystal, and has nearly the same volume.", "No moments survive from a start with parallel spins.", "The band gap is direct, at Γ."]}, "run_times": {"relaxation_and_ground_state": ["Our DFT code, r²SCAN+rVV10 single point (28 atoms, 24 k-points, spin-polarised): 46 s on 16 vCPUs (AMD EPYC).", "Our DFT code, r²SCAN+rVV10 single point (28 atoms, 16 k-points): 14 s on 4 vCPUs (AMD EPYC).", "Our DFT code, r²SCAN+rVV10 relaxation, 2 runs (28 atoms): 16 s (108 k-points, 2 steps) and 1.8 min (24 k-points, 10 steps) on 16 vCPUs (AMD EPYC).", "Our DFT code, r²SCAN+rVV10 single point with band energies (28 atoms, 24 k-points, bands at 54 k-points): 13 s on 16 vCPUs (AMD EPYC).", "Our DFT code, r²SCAN+rVV10 single point with band energies (28 atoms, 24 k-points, bands at 4 k-points): 28 s on 4 vCPUs (Intel Xeon).", "Our DFT code, r²SCAN+rVV10+SOC single point with band energies (28 atoms, 16 k-points, bands at 11 k-points): 88 s on 16 vCPUs (Intel Xeon).", "Together these used 74 vCPU-minutes."]}}